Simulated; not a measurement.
{"formula": "BaCu2Te2", "space_group": "I4/mmm", "property": "Bader charges", "method": {"name": "r²SCAN+rVV10, with Bader's analysis of the density", "program": "our DFT code", "known_error": "In our tests on over 100 crystals, our DFT code's and VASP's mean charges of an element differed by 0.01 e in the median, and by about 0.3 e at most, in perchlorates, where our DFT code's match a calculation with all the electrons."}, "notes": ["A Bader charge is not an oxidation state: in a salt it's usually smaller, and in an alloy it also counts how the atoms share the space.", "Our own script averages the atoms' charges, and gives any maximum of the density on a bond between two like atoms of a non-metal or metalloid to those atoms.", "The values leave out spin–orbit coupling.", "The remaining notes are on the crystal's structure and ground state.", "The ground state's two gaps alone don't show whether spin–orbit coupling has inverted the bands.", "r²SCAN+rVV10 puts Cu's and Ag's filled d levels too high, so such a compound's gap is typically 0.6 to 1.1 eV too narrow, and can close.", "With spin–orbit coupling a gap in r²SCAN+rVV10 is usually too narrow, unless the bands are inverted, so it needn't be nearer the real one than the gap without."], "caution": "The crystal's structure or ground state is in some doubt; see the notes after the results.", "structure": {"cell": {"a": 4.248, "c": 14.054}, "sites": [["Ba", "2a", 0, 0, 0], ["Cu", "4d", 0, 0.5, 0.25], ["Te", "4e", 0, 0, 0.3623]], "relaxed_in": "r²SCAN+rVV10", "starting_structure": "a calculated one from the Open Quantum Materials Database"}, "values": {"mean_charges_e": {"Ba": 1.36, "Cu": 0.23, "Te": -0.91}, "mean_basin_volumes_Å3": {"Ba": 27.7, "Cu": 15.2, "Te": 34.4}}, "ground_state": {"method": "r²SCAN+rVV10", "program": "our DFT code", "energy_above_hull_meV_per_atom": 66, "magnetic_order": "none"}, "notes_on_the_results": {"notes": ["The remaining notes are on the crystal's structure and ground state.", "Another structure of this formula, one from the Materials Project in space group Pnma, lies 49 meV per atom below the crystal."]}, "run_times": {"this_property": ["Our DFT code, r²SCAN+rVV10 single point with Bader charges (5 atoms, 288 k-points): 11 s on 4 vCPUs (AMD EPYC)."]}}